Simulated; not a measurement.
{"formula": "CaWO4", "space_group": "I4_1/a", "property": "the optical frequencies, with the atoms that move in each", "method": {"name": "lattice dynamics at Γ, starting from the crystal as relaxed in PBE", "program": "our DFT code", "run_in": "PBE", "as_run": ["Our DFT code calculated the vibrations at Γ by perturbation theory in PBE, for the relaxed crystal."], "in_general": "The harmonic frequencies at the zone centre of the primitive cell are calculated in the ground state's own method and magnetic order, for a metal or an insulator. They leave out the longitudinal shift, anharmonicity and the rest of the zone, so they can't show that a crystal is stable. Against 15 or more crystals' measurements, r²SCAN's and HSE06's highest frequency was typically 2 or 3% off, more if soft. Our DFT code gives the force constants, or VASP the forces on displaced atoms, from which our own scripts take them. The scripts impose the crystal's symmetry and the acoustic sum rule, and find the modes."}, "notes": ["Our DFT code calculated the vibrations at Γ by perturbation theory in PBE, for the relaxed crystal."], "values": {"lowest_optical_vibration_at_Γ_in_cm⁻¹": 83, "highest_vibration_at_Γ_without_the_longitudinal_shift_in_cm⁻¹": 892}, "structure": {"origin_choice": 2, "cell": {"a": 5.305, "c": 11.523}, "sites": [["Ca", "4a", 0, 0.25, 0.125], ["W", "4b", 0, 0.25, 0.625], ["O", "16f", 0.149, 0.0075, 0.7102]], "relaxed_in": "PBE", "starting_structure": "a measured one from the Crystallography Open Database"}, "notes_on_the_results": {"notes": ["Optical vibrations at Γ in cm⁻¹, each with the element that has the largest share of its kinetic energy: 83 (84% W), 110 (×2, 80% W), 139 (×2, 92% O), 159 (74% Ca), 172 (×2, 97% Ca), 176 (×2, 82% Ca), 196 (95% Ca), 197 (100% O), 228 (83% O), 249 (×2, 96% O), 260 (100% O), 284 (×2, 90% O), 312 (97% O), 315 (100% O), 380 (97% O), 382 (×2, 96% O), 411 (98% O), 413 (100% O), 761 (90% O), 769 (×2, 87% O), 773 (×2, 88% O), 813 (87% O), 889 (100% O), 892 (100% O). In a polar crystal these are the transverse frequencies.", "Each element's frequency in cm⁻¹, if one of its atoms moved in every primitive cell, all in step, with the other atoms held, as a root mean square over sites and directions: Ca 176, W 289 and O 508. The root mean square of all the frequencies at Γ, with the three acoustic ones as zero, is 437 cm⁻¹."]}, "run_times": {"this_calculation": ["Our DFT code, PBE DFPT Γ-point phonons with their ground state (12 atoms, 75 k-points): 57 s on 16 vCPUs (Intel Xeon)."]}}